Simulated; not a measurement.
{"formula": "Sc5Rh2PdIn2", "space_group": "P4/mbm", "property": "plasma frequency and Fermi velocity", "method": {"name": "r²SCAN", "program": "The DFT code and BoltzTraP2 26.3.1", "known_error": "In our tests on 28 metals, its plasma frequencies missed the measured ones by 13% in the median and were mostly too high, most of all in the magnets Fe and FeSn, at 1.7 and 2.6 times the measured."}, "notes": ["BoltzTraP2 interpolated the bands from 931 irreducible k-points. The sums over the Fermi surface are at 300 K, without spin–orbit coupling. The plasma frequency is Drude's, unscreened. All electrons are taken to have one mean free path λ, which isn't calculated. Correlations that make electrons heavier are left out."], "structure": {"cell": {"a": 10.978, "c": 3.351}, "sites": [["Sc", "2c", 0, 0.5, 0.5], ["Sc", "8j", 0.0721, 0.1973, 0.5], ["Rh", "4g", 0.3662, 0.8662, 0], ["Pd", "2a", 0, 0, 0], ["In", "4g", 0.1722, 0.6722, 0]], "relaxed_in": "r²SCAN", "starting_structure": "a calculated one from the Alexandria database"}, "values": {"plasma_frequency_eV": 2.77, "rms_fermi_velocity_1e5_m_per_s": 2.94, "resistivity_times_mean_free_path_1e-16_ohm_m2": 21.8, "lowest_plasma_frequency_eV": 2.28, "highest_plasma_frequency_eV": 3.55, "resistivity_times_mean_free_path_along_best_axis_1e-16_ohm_m2": 16.8, "resistivity_times_mean_free_path_along_worst_axis_1e-16_ohm_m2": 25.6}, "ground_state": {"method": "r²SCAN", "program": "dft", "energy_above_hull_meV_per_atom": 111, "magnetic_order": "none"}, "notes_on_the_results": {"notes": ["The plasma frequency is 2.28 eV in the ab plane and 3.55 along c, with a root mean square of 2.77. On their own k-mesh, these sums have 0.68 states per eV and atom at the Fermi level.", "The resistivity times λ is 25.6 × 10⁻¹⁶ Ω m² in the ab plane and 16.8 along c, with a harmonic mean of 21.8."]}, "run_times": {"this_property": ["r²SCAN single point with band energies, 10 runs (20 atoms, 108 k-points): from 16 s (bands at 33 k-points) to 1.9 min (bands at 150 k-points) on 16 vCPUs (Intel Xeon), summing to 12 min.", "BoltzTraP2, band interpolation and Boltzmann transport, 5 runs (20 atoms, 13 bands): from 3 s (33 irreducible k-points) to 10 s (931 irreducible k-points) on 4 vCPUs (AMD EPYC), summing to 26 s.", "Together these used 3.2 vCPU-hours."]}}